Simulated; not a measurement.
{"formula": "Lu3AlO6", "space_group": "Cmc2_1", "property": "point defect", "of": {"defect": "interstitial H"}, "method": {"name": "DD-RSH-CAM supercell at one k-point, with the atoms held where r²SCAN left them after a search in PBEsol, and corrected for its size", "program": "VASP 6.6.1, with our DFT code for the band gap and the permittivities, and pydefect 0.10.1 for the correction", "known_error": "Hydrogen's levels were 0.13 eV from measured ones on average in eight semiconductors, though in wide gaps it came out deep where a shallow state is also seen."}, "notes": ["Charges from +1 to −1 were calculated, in a supercell of 80 atoms whose images lie 10.1 Å apart. There, at one mean-value k-point, away from Γ, VASP relaxed twelve defect structures with PBEsol, and then, with r²SCAN, the best at each charge that the defect held. A relaxation stops, often at its first step in the second functional, once it is predicted to gain under 4 meV more in the first or 8 meV in the second, and that gain is counted. One that runs out of steps may have up to 50 meV left. The size correction (after Kumagai and Oba) uses a static permittivity of 12.8 to 13.6 by axis.", "Only its likeliest places were calculated, so a lower one may have been missed. Only the nearest neighbours are listed, so longer bonds may be left out.", "In our tests on nine oxides of Zn, Cd or main-group metals, DD-RSH-CAM's gap was always wider than the measured one, by 0.7 eV on average. So this gap may be too wide, and levels may lie nearer one edge or both than is given.", "The remaining notes are on the crystal's structure and ground state.", "The gap in r²SCAN is typically 20 to 30% too narrow, by our tests."], "caution": "Some of these results are doubtful; see the notes after them.", "structure": {"cell": {"a": 8.642, "b": 10.806, "c": 5.269}, "sites": [["Lu", "4a", 0, 0.1023, 0], ["Lu", "8b", 0.192, 0.3947, 0.0486], ["Al", "4a", 0, 0.3049, 0.5818], ["O", "4a", 0, 0.2852, 0.2499], ["O", "4a", 0, 0.4572, 0.7091], ["O", "8b", 0.1553, 0.2367, 0.7508], ["O", "8b", 0.1609, 0.0178, 0.2749]], "relaxed_in": "r²SCAN", "starting_structure": "a calculated one from the Materials Project"}, "values": {"host_band_gap_eV": 7.25, "stable_charges": [1, -1], "transition_levels": [{"charges": "+1/-1", "above_valence_band_eV": 4.59, "below_conduction_band_eV": 2.65}]}, "ground_state": {"method": "r²SCAN", "program": "our DFT code", "energy_above_hull_meV_per_atom": 30, "magnetic_order": "none"}, "notes_on_the_results": {"notes": ["VASP then ran DD-RSH-CAM on three of the defect's structures and on the perfect cell, with the atoms held. Those are the states that were stable in r²SCAN or might become so, and the hybrid hasn't tested any other charge. The valence-band top is the perfect cell's highest level, moved by r²SCAN's step from its k-point to the true top, and the gap of 7.2 eV is DD-RSH-CAM's by our DFT code. DD-RSH-CAM's share of exact exchange falls from 100% at short range to 26% at long range, which is the inverse of the crystal's electronic permittivity, and is half way between at 0.3 Å.", "As the Fermi level rises through the gap, the defect's charge goes from +1 to −1. (+1/−1) lies 4.59 eV above the valence-band top and 2.65 eV below the conduction-band bottom. It takes more than one electron at once (negative U), and there the charge 0 lies 1.55 eV higher.", "Counting from the valence-band top, the study from r²SCAN's energies, in HSE06's gap of 5.8 eV, has (+1/−1) at 3.31 eV. That puts (+1/−1) 2.48 eV below HSE06's conduction-band bottom.", "At a charge of +1, it has 2 O at 1.12 to 1.31 Å. At a charge of −1, it has 1 Al at 1.73 Å and 2 Lu at 2.03 to 2.13 Å.", "At a charge of +1, DD-RSH-CAM leaves a force of 0.7 eV/Å, net of any in the perfect cell, on an atom, so that state might gain up to some tenths of an eV by relaxing."]}, "run_times": {"this_property": ["Our DFT code, r²SCAN DFPT permittivity and Born charges with their ground state (20 atoms, 48 k-points, further k-points of its own for the field's response): 24 s on 16 vCPUs (AMD EPYC).", "Our DFT code, RPA@r²SCAN dielectric matrix at one q-point with its ground state (20 atoms, 2 k-points, 1,026 empty bands, 150 eV screening cutoff): 15 s on 16 vCPUs (AMD EPYC).", "Our DFT code, DD-RSH-CAM single point (20 atoms, 36 k-points): 99 s on 16 vCPUs (Intel Xeon).", "Our DFT code, DD-RSH-CAM's screened stand-in single point with band energies (20 atoms, 36 k-points, bands at 1 k-point): 88 s on 16 vCPUs (AMD EPYC).", "Our DFT code, r²SCAN single point (20 atoms, 48 k-points): 12 s on 4 vCPUs (AMD EPYC).", "Our DFT code, HSE06 single point with band energies (20 atoms, 36 k-points, bands at 1 k-point): 77 s on 16 vCPUs (AMD EPYC).", "Our DFT code, r²SCAN single point with band energies (20 atoms, 90 k-points, bands at 4 k-points): 28 s on 4 vCPUs (AMD EPYC).", "Our DFT code, r²SCAN DFPT Γ-point phonons, permittivity and Born charges with their ground state (20 atoms, 48 k-points, further k-points of its own for the field's response): 64 s on 16 vCPUs (AMD EPYC).", "pydefect, finite-size charge corrections, 14 runs: 2 to 3 s each on 4 vCPUs, summing to 34 s.", "Its runs, timed or not, include those on the perfect crystal, and the semilocal search for the defect's structures."]}}